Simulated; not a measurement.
{"formula": "La2PtO4", "space_group": "Cmce", "property": "large polarons", "method": {"name": "r²SCAN, by Fröhlich's model and Feynman's solution of it, from the band masses, the Born charges and the vibrations at Γ", "program": "dft", "known_error": "In our tests on six simple semiconductors and halides, the electrons' coupling lay within 20% of the value that follows from measurements in five (listed by Devreese, arXiv:cond-mat/0004497) and was half of it in CuCl (whose measured phonon we took from memory), and holes, edges of d or f bands and compounds of Pb, Bi or Po weren't tested."}, "notes": ["Spin–orbit coupling is left out. Where an edge is made of the levels of Pt, other than s levels, it can change that carrier's mass severalfold, and the other values change with the mass.", "Masses are in electron masses, at the polar phonons' energy from each band edge, and α is the Fröhlich coupling. The model leaves out short-range forces, which can trap a carrier whatever its α.", "Here k is in the reciprocal vectors of the cell that is given.", "The remaining notes are on the crystal's structure and ground state.", "With spin–orbit coupling a gap in r²SCAN is usually too narrow, so it needn't be nearer the real one than the gap without."], "caution": "Some of these results are doubtful; see the notes after them.", "structure": {"cell": {"a": 13.118, "b": 5.709, "c": 5.706}, "sites": [["La", "8d", 0.3454, 0, 0], ["Pt", "4a", 0, 0, 0], ["O", "8e", 0.25, 0.2427, 0.25], ["O", "8f", 0, 0.1941, 0.6941]], "relaxed_in": "r²SCAN", "starting_structure": "a calculated one from the Alexandria database"}, "values": {"electron_frohlich_coupling": null, "electron_polaron_binding_meV": null, "electron_polaron_mass_m_e": null, "hole_frohlich_coupling": null, "hole_polaron_binding_meV": null, "hole_polaron_mass_m_e": null, "mean_longitudinal_polar_phonon_meV": 47}, "ground_state": {"method": "r²SCAN", "program": "dft", "energy_above_hull_meV_per_atom": 36, "magnetic_order": "none"}, "notes_on_the_results": {"notes": ["ε∞ is 6.71 and ε₀ is 17.6, and 1/ε∞ − 1/ε₀, as a mean over directions, is 0.0946. The longitudinal polar modes that screen most lie between 10 and 72 meV. One mean stands for them only roughly.", "Electrons, at the zone-boundary point k = (1, 0, 0): their bands are flat in some direction, so they have no mass, and the model doesn't apply.", "Holes, at Γ: the conductivity mass is 1.1, and α uses ⟨√m⟩² = 2.7, over 2 bands. Summed over the polar modes, α is 2.82, and with a mean phonon of 47 meV the length √(ħ/2mω) is 5.5 Å. That is only a few atomic spacings, so the model's values are rough, and the carrier may well trap itself and hop. The polaron is bound by 138 meV, and its mass is 2.0. The bands' mixing, which is left out, would make the polaron heavier. By direction and band, the masses run from about 0.57 to 14 or more, so one mass stands for them only roughly. None of these numbers for the holes counts as a value, since in r²SCAN another valley at a point near k = (1, 0.4, 0.4), or a flat stretch of the band, lies within 0.05 eV of their edge, and the model leaves that out.", "With so narrow a calculated gap, ε∞ and a light band's mass can be far off, and the polarons' values with them.", "The remaining notes are on the crystal's structure and ground state.", "Learned potentials relaxed some other structures of this formula and put them higher, and DFT didn't calculate them, so one may still be lower.", "In our tests on compounds of Rh, Ir, Pd, Pt or Au with oxygen or a halogen, so narrow a gap in r²SCAN was typically 45 to 65% narrower than HSE06's, which may itself be too wide."]}, "run_times": {"this_property": ["r²SCAN DFPT Γ-point phonons, permittivity and Born charges with their ground state (14 atoms, 120 k-points, 8×8×8 k-mesh for the density and further k-points of its own for the field's response): 3.8 min on 4 vCPUs (AMD EPYC 9R45).", "r²SCAN single point with band energies, 2 runs (14 atoms, 120 k-points, bands at 56 k-points): 4 to 7 s each on 16 vCPUs.", "r²SCAN single point with band energies (14 atoms, 120 k-points, bands at 15 k-points): 22 s on 4 vCPUs (Intel Xeon).", "Together these used 20 vCPU-minutes."]}}